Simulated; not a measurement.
{"formula": "K3ScZr2S6", "space_group": "C2/m", "property": "relaxed structure and formation energy", "method": {"name": "r²SCAN", "program": "dft", "known_error": "On compounds other than oxides and halides in our tests, it missed measured formation enthalpies by 0.06 eV per atom and volumes by 1.6% on average. Its competing phases and elements may have used any of our builds. Put on one zero, their energies agreed within 0.13 meV per atom in nine of ten, but about one magnetic run in fifty ended in another state."}, "notes": ["A learned potential took the relaxation's first steps, and DFT finished it. No distortion of lower symmetry was looked for, except any that an order of spins or orbitals brings, so the crystal may be unstable against one.", "The hull is built from a list of measured and predicted phases of these elements, in the same method. Most of those were relaxed by a learned potential and then loosely by DFT, which in a few left the potential's cell as it was.", "In our tests the cohesive energies of 22 transition metals missed by 0.4 eV per atom on average, and a compound carries its elements' errors in proportion.", "The states at the Fermi level are averaged over about 0.1 eV.", "A label such as K1 counts that element's sites, in the structure's order.", "The formation energy is relative to bcc K, hcp Sc (ferromagnetic in r²SCAN, unlike the real metal; the moments lower that metal by about 40 meV per Sc atom), ω-Zr (lower in r²SCAN than its usual form) and orthorhombic S₈.", "Our list of phases has no other structure of this formula, so none was compared."], "values": {"formation_energy_eV_per_atom": -1.838, "energy_above_hull_meV_per_atom": 13, "cohesive_energy_eV_per_atom": 4.81, "band_gap_eV": 0.0, "states_at_fermi_level_per_eV_per_atom": 0.41, "unenhanced_sommerfeld_coefficient_mJ_per_K2_per_mol_of_atoms": 0.96, "density_g_per_cm3": 3.28, "volume_Å3_per_atom": 22.67, "magnetic_order": "none", "dimensions_of_bonding": 3, "is_polar": false, "nearest_neighbours_Å": {"Sc–S": 2.62, "Zr–S": 2.62, "K–S": 3.11}, "neighbours": {"K1": "6 S at 3.11 Å", "K2": "6 S at 3.11 Å", "Sc": "6 S (2 at 2.62 and 4 at 2.63 Å) [ScS₆ octahedron]", "Zr": "6 S (4 at 2.62 and 2 at 2.63 Å) [ZrS₆ octahedron]", "S1": "2 Zr at 2.62 Å, 1 Sc at 2.62 Å and 3 K at 3.11 Å", "S2": "2 Zr at 2.62 and 2.63 Å, 1 Sc at 2.63 Å and 3 K at 3.11 Å"}, "shortest_distances_of_other_pairs_Å": {"Zr–Zr": 3.77, "K–K": 3.77, "Sc–Zr": 3.77}, "lowest_mixture_of_other_formulas": [{"formula": "K2ZrS3", "space_group": "C2/m", "share_of_atoms": 0.5, "formation_energy_eV_per_atom": -1.727, "structure_is_by_analogy": true}, {"formula": "KScS2", "space_group": "R-3m", "share_of_atoms": 0.333, "formation_energy_eV_per_atom": -2.033}, {"formula": "ZrS", "space_group": "P-6m2", "share_of_atoms": 0.167, "formation_energy_eV_per_atom": -1.859, "structure_is_by_analogy": true}], "energy_above_that_mixture_meV_per_atom": 13}, "structure": {"cell": {"a": 6.534, "b": 11.315, "c": 7.674, "beta": 106.48}, "sites": [["K", "2a", 0, 0, 0], ["K", "4g", 0, 0.3334, 0], ["Sc", "2d", 0, 0.5, 0.5], ["Zr", "4h", 0, 0.1666, 0.5], ["S", "4i", 0.2331, 0, 0.6991], ["S", "8j", 0.2331, 0.3333, 0.6991]], "relaxed_in": "r²SCAN", "before_relaxation": {"source": "a calculated one from the Alexandria database", "space_group": "C2/m", "cell": {"a": 6.555, "b": 11.353, "c": 7.726, "beta": 106.43}, "sites": [["K", "2a", 0, 0, 0], ["K", "4g", 0, 0.333, 0], ["Sc", "2d", 0, 0.5, 0.5], ["Zr", "4h", 0, 0.1665, 0.5], ["S", "4i", 0.2337, 0, 0.6991], ["S", "8j", 0.2327, 0.3336, 0.6989]]}}, "notes_on_the_results": {"notes": ["Through its 6 S, Sc shares edges with 6 Zr. Through its 6 S, Zr shares edges with 3 Sc and 3 Zr. That count leaves out K.", "No lower state came from starting with parallel or opposed spins."]}, "run_times": {"relaxation_and_ground_state": ["The learned potential PET-MAD, first guess at the structure, which DFT may not use (12 atoms): 10 s on 4 vCPUs (AMD EPYC).", "r²SCAN single point, 5 runs (12 atoms): from 14 s (135 k-points, light settings) to 22 s (144 k-points, light settings) on 4 vCPUs (Intel Xeon), summing to 87 s.", "r²SCAN single point, 9 runs: from 8 s (12 atoms, 135 k-points, spin-polarised, light settings) to 60 s (24 atoms, 72 k-points, spin-polarised, light settings) on 16 vCPUs, summing to 3.8 min.", "r²SCAN relaxation (12 atoms, 180 k-points, 4 steps): 13 s on 16 vCPUs (Intel Xeon).", "r²SCAN single point with band energies (12 atoms, 180 k-points, bands at 227 k-points): 14 s on 16 vCPUs (Intel Xeon).", "Together these used 74 vCPU-minutes."]}}